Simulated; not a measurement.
{"formula": "Ba2AlRuO6", "space_group": "R-3m", "property": "Mössbauer parameters", "of": {"nucleus": "99Ru"}, "method": {"name": "r²SCAN", "program": "dft", "known_error": "In our tests its isomer shifts missed 11 measured ones by 0.06 mm/s on average, of a range of 1.9."}, "notes": ["The parameters are for atoms at rest. Velocities are for the γ ray of 89.4 keV. The coupling is eQVzz, for the excited level's tabulated quadrupole moment Q of +231 mb (Stone, IAEA, INDC(NDS)-0833, 2021).", "The hyperfine field rests on the calculated magnetic order, leaves out its orbital and dipolar parts, which can be as large, and isn't given as a value. In our tests on two oxides, with parallel spins, it was 0.9 and 2.9 times the measured one.", "The isomer shift is against Ru metal, from the density at the nucleus by a straight line that is fitted to the measured shifts of 11 sites. Four of those are complex ions, which we calculated in salts of our own choice. We haven't compared this nucleus's calculated couplings with measured ones.", "The gradients are those of the magnetic state, whose order, uneven filling of the orbitals or slight distortion can give a site a gradient or an asymmetry that the structure's symmetry forbids.", "The gradient at Ru depends on how its open d shell is filled, which spin–orbit coupling, left out here, can change. In our tests on four salts of Fe with nearly degenerate d orbitals, the splittings were mostly 1.6 to 3 times too large.", "The remaining notes are on the crystal's structure and ground state.", "r²SCAN can choose the wrong magnetic order, or give one to a crystal that really has none."], "caution": "The crystal's structure or ground state is in some doubt; see the notes after the results.", "values": {"sites": {"Ru": {"isomer_shift_mm_per_s": 0.0, "quadrupole_coupling_mm_per_s": 0.0, "Vzz_1e21_V_per_m2": 0.061, "asymmetry": 0, "Vzz_axis": "along c", "contact_hyperfine_field_T": null}}}, "structure": {"cell": {"a": 5.692, "c": 27.899}, "sites": [["Ba", "6c", 0, 0, 0.1286], ["Ba", "6c", 0, 0, 0.2857], ["Al", "3a", 0, 0, 0], ["Al", "3b", 0, 0, 0.5], ["Ru", "6c", 0, 0, 0.4084], ["O", "18h", 0.1487, 0.8513, 0.4563], ["O", "18h", 0.1635, 0.8365, 0.039]], "relaxed_in": "r²SCAN", "starting_structure": "a calculated one from the Alexandria database"}, "ground_state": {"method": "r²SCAN", "program": "dft", "energy_above_hull_meV_per_atom": 0, "magnetic_order": "antiferromagnetic"}, "notes_on_the_results": {"notes": ["At Ru the calculation gives a contact hyperfine field of size 46.1 T.", "By Löwdin's projections, Ru's d orbitals hold 6.04 electrons, and dxy + dx²−y² − (dxz + dyz)/2 − dz² is +0.01, with z along the axis of Vzz. These counts move charge from anions to cations, so they compare only between sites with like neighbours, and to about 0.03 electron. A positive imbalance makes Vzz more positive, but uneven p orbitals, which aren't counted, often outweigh it.", "The remaining notes are on the crystal's structure and ground state.", "Without a U, the gap in r²SCAN of a compound with moments on an open d shell can be several times too narrow.", "The ground state leaves out spin–orbit coupling, which is strong on Ru, and can change or remove the moments, and with them the order and any gap."]}, "run_times": {"this_property": ["r²SCAN single point with electric field gradients (20 atoms, 196 k-points, spin-polarised): 27 s on 16 vCPUs (AMD EPYC).", "r²SCAN single point (20 atoms, 196 k-points, spin-polarised): 31 s on 16 vCPUs (AMD EPYC).", "Together these used 15 vCPU-minutes."]}}